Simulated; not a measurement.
{"formula": "Ni3ZnGa3", "space_group": "R-3m", "property": "Bader charges", "method": {"name": "r²SCAN, with Bader's analysis of the density", "program": "our DFT code", "known_error": "In our tests on over 100 crystals, our DFT code's and VASP's mean charges of an element differed by 0.01 e in the median, and by about 0.3 e at most, in perchlorates, where our DFT code's match a calculation with all the electrons."}, "notes": ["A Bader charge is not an oxidation state: in a salt it's usually smaller, and in an alloy it also counts how the atoms share the space.", "Our own script averages the atoms' charges, and gives any maximum of the density on a bond between two like atoms of a non-metal or metalloid to those atoms.", "Electrons between the atoms, as in an electride, count as an atom's unless the density has a maximum there."], "caution": "The crystal's structure or ground state is in some doubt; see the notes after the results.", "structure": {"cell": {"a": 8.063, "c": 4.893}, "sites": [["Ni", "9d", 0.5, 0, 0.5], ["Zn", "3a", 0, 0, 0], ["Ga", "9e", 0.5, 0, 0]], "relaxed_in": "r²SCAN", "starting_structure": "a calculated one from the Alexandria database"}, "values": {"mean_charges_e": {"Ni": -0.36, "Zn": 0.27, "Ga": 0.27}, "mean_basin_volumes_Å3": {"Ni": 12.7, "Zn": 12.6, "Ga": 13.8}}, "ground_state": {"method": "r²SCAN", "program": "our DFT code", "energy_above_hull_meV_per_atom": 84, "magnetic_order": "none"}, "notes_on_the_results": {"notes": ["The remaining notes are on the crystal's structure and ground state.", "The crystal lies 84 meV per atom above another structure of this formula, one from the Materials Project in space group Ia-3d."]}, "run_times": {"this_property": ["Our DFT code, r²SCAN single point with Bader charges (7 atoms, 10×10×10 k-mesh): 34 s on 4 vCPUs (Intel Xeon)."]}}